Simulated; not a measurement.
{"material": "amorphous Hf₆₀Si₄₀ oxynitride with 50% N", "nominal_atomic_percent": {"Hf": 23.08, "N": 30.77, "O": 30.77, "Si": 15.38}, "how_its_cells_were_made": "The learned potential PET-MAD-S 1.6 cooled 6 melts of about 104 atoms (starting temperature 3900 to 4400 K) at 86 to 96 K/ps, with its pressure corrected to DFT's, to 45% of their starting temperature, and then to 300 K in a few ps. VASP, in r²SCAN+rVV10 without spin, then relaxed each glass's atoms and volume at 0 K. Springs kept the hot anions from pairing. So fast a quench leaves more disorder than a real glass has, and the composition may really crystallise or unmix.", "cell": "Number 4 of 6. One cell's values scatter about the glass's.", "atoms_in_the_cell": {"Hf": 24, "N": 32, "O": 32, "Si": 16}, "structure": {"method": "A learned potential's quench, last relaxed in r²SCAN+rVV10 by our DFT code.", "cubic_cell_side_angstrom": 11.085, "positions_angstrom": {"Hf": [[4.63, 4.55, 8.91], [7.78, 1.71, 5.01], [6.21, 5.22, 2.52], [5.36, 4.67, 5.64], [8.83, 0.85, 7.83], [2.19, 4.48, 6.59], [10.11, 4.51, 10.74], [4.66, 2.8, 0.62], [0.75, 10.23, 6.33], [7.97, 8.9, 3.3], [8.57, 6.33, 5.16], [5.84, 0.61, 9.61], [7.42, 3.14, 10.09], [2.54, 7.78, 5.69], [9.95, 4.13, 7.15], [1.85, 1.65, 4.31], [3.07, 5.05, 3.53], [1.57, 9.29, 1.11], [3.03, 10.41, 8.56], [7.71, 2.11, 1.84], [10.25, 7.87, 10.6], [10.4, 11.02, 2.93], [4.19, 1.63, 6.59], [8.75, 10.8, 0.11]], "N": [[4.34, 6.43, 2.34], [3.4, 5.79, 5.39], [10.87, 9.92, 10.9], [5.24, 2.73, 9.78], [6.47, 3.64, 1.2], [3.93, 4.8, 11.08], [6.76, 5.01, 9.45], [0.54, 5.43, 7.37], [6.48, 1.43, 3.27], [4.01, 3.62, 7.13], [2.55, 9.27, 7.0], [3.85, 1.42, 4.43], [0.38, 7.37, 1.01], [3.64, 8.98, 1.55], [2.51, 2.89, 1.14], [6.0, 2.63, 5.6], [2.58, 9.59, 10.34], [7.12, 1.06, 0.12], [2.07, 1.16, 6.27], [0.6, 8.38, 5.41], [0.83, 0.06, 8.33], [7.09, 7.43, 9.06], [9.21, 2.26, 6.44], [8.44, 5.65, 7.1], [6.89, 5.62, 4.41], [1.09, 4.76, 10.3], [9.02, 6.18, 10.77], [6.33, 6.45, 0.73], [4.76, 3.92, 3.52], [8.81, 10.67, 4.26], [5.43, 9.63, 10.19], [9.47, 7.5, 3.64]], "O": [[8.16, 8.85, 10.82], [0.02, 2.44, 3.46], [9.49, 1.03, 1.55], [7.91, 8.5, 5.54], [7.55, 10.39, 9.01], [4.06, 7.35, 10.58], [0.49, 7.24, 9.28], [1.12, 1.27, 10.64], [9.74, 10.16, 6.87], [0.38, 9.23, 2.88], [2.95, 1.5, 8.59], [1.92, 3.71, 4.67], [0.53, 0.09, 4.56], [10.01, 4.72, 4.9], [9.78, 0.84, 9.69], [8.91, 3.27, 0.47], [10.5, 4.83, 2.25], [4.85, 0.13, 7.82], [7.27, 1.82, 8.57], [1.6, 0.28, 1.88], [9.32, 3.76, 9.06], [1.89, 5.27, 1.74], [3.59, 8.41, 4.17], [6.03, 8.55, 3.0], [8.66, 3.07, 3.49], [0.98, 6.65, 3.54], [7.48, 0.08, 6.38], [9.0, 9.73, 1.88], [3.84, 0.89, 0.33], [0.74, 2.96, 7.69], [5.65, 5.78, 7.33], [2.83, 5.64, 8.46]], "Si": [[0.49, 6.1, 2.06], [4.62, 6.31, 0.59], [0.2, 0.15, 9.92], [1.23, 5.84, 8.89], [6.95, 8.99, 9.67], [4.05, 8.97, 10.96], [2.27, 1.28, 0.72], [1.52, 1.58, 7.81], [7.12, 6.04, 8.06], [8.5, 9.99, 5.8], [5.23, 2.26, 4.02], [2.27, 4.38, 0.37], [7.35, 6.33, 10.49], [4.44, 8.17, 2.81], [10.16, 3.75, 3.56], [11.07, 7.99, 3.91]]}}, "density": {"method": "The volume that VASP's r²SCAN+rVV10 gave after the learned potential's quench.", "known_error": "It was 4% from the measured density (root mean square) in 45 oxide glasses and dense films.", "g_per_cm3": 6.94}, "thermal_conductivity": {"method": "Calculated by the harmonic theory of Allen and Feldman, in r²SCAN+rVV10 without spin, by our plane-wave PAW DFT code. That relaxed the cell's atoms again at its volume, to 0.003 eV/Å, and found its force constants by perturbation theory, at 500 eV and Γ. They were interpolated to 4×4×4 wavevectors, with the long-ranged forces of the Born charges. A mode's diffusivity sums its couplings to the others by the heat flux, and we gave that sum's delta function a Gaussian's standard deviation of 1.3 meV, which is four spacings of the lower half of the modes. The modes have Bose–Einstein statistics, and the structure is frozen at every temperature. Anharmonicity, the long free paths of sound waves, any electrons' heat and a film's interfaces are left out.", "known_error": "It usually reads low, and it failed its check on films. For about 55 bulk oxide glasses at room temperature, it gave a median 0.8 of the measured value, and 0.65 to 1.1 for eight in ten. About a quarter of those were measured as diffusivities, which we multiplied by our own heat capacities. For 19 oxide and nitride films the median was 0.8 too, but that range was 0.5 to 1.6, and it predicted the changes between one laboratory's films no better than assuming none. In–Zn and In–Ga–Zn oxides read 0.45 to 0.75, and no oxide of Hf or Zr could be checked. Other temperatures are nearly unchecked, and the cold values can be much lower still, as Si₃N₄'s was at 100 K.", "at_300_k_w_per_m_k": 0.601, "along_x_y_and_z_at_300_k_w_per_m_k": [0.611, 0.585, 0.608], "by_temperature_w_per_m_k": {"100 K": 0.292, "150 K": 0.398, "200 K": 0.483, "250 K": 0.55, "300 K": 0.601, "400 K": 0.672, "500 K": 0.715, "600 K": 0.742}}, "dielectric_response": {"method": "Perturbation theory in r²SCAN+rVV10 by our DFT code, on a shifted 2×2×2 mesh, with the ions' part from the harmonic modes at Γ. One soft mode can dominate that part in a cell.", "known_error": "These weren't themselves checked against measurements. In 356 oxide cells both constants were a median 2% above those of a method in VASP, whose static constant erred by about 25% against measured oxides. That one was 1.6 to 1.8 times too high for five of nine films with much La or Zr, and only 0.4 to 0.6 of the four highest measured constants, those of Nb₂O₅, SrTa₂O₆, LaLuO₃ and a bismuth borate.", "electronic_dielectric_constant": 4.56, "static_dielectric_constant": 13.9, "mean_born_charges_e": {"Hf": 4.55, "N": -2.82, "O": -2.29, "Si": 3.4}}, "run_times": ["r²SCAN+rVV10 relaxation, perturbation theory with a field and Allen–Feldman sums in our DFT code (104 atoms): 918 s on 16 vCPUs (AMD EPYC)."]}